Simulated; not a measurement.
{"formula": "HfZr2Ni3PdAs4", "space_group": "Pm", "property": "band gap", "method": {"name": "HSE06, without phonons or spin–orbit coupling, but for the values that name the coupling", "program": "dft", "known_error": "In our tests HSE06 closed several narrow gaps, of up to 0.3 eV, and an optical one of 0.75 eV. A zero can also be false where the real crystal has a lower symmetry."}, "structure": {"cell": {"a": 6.509, "b": 3.841, "c": 7.263, "beta": 91.3}, "sites": [["Hf", "1a", 0, 0, 0], ["Zr", "1b", 0.0581, 0.5, 0.6204], ["Zr", "1b", 0.5495, 0.5, 0.4758], ["Ni", "1a", 0.8912, 0, 0.3632], ["Ni", "1b", 0.1407, 0.5, 0.2496], ["Ni", "1b", 0.6791, 0.5, 0.8605], ["Pd", "1a", 0.3814, 0, 0.7516], ["As", "1a", 0.2647, 0, 0.4018], ["As", "1a", 0.7689, 0, 0.6799], ["As", "1b", 0.2925, 0.5, 0.9546], ["As", "1b", 0.7671, 0.5, 0.1777]], "relaxed_in": "r²SCAN", "starting_structure": "a calculated one from the Open Quantum Materials Database"}, "values": {"band_gap_eV": 0.0, "band_gap_with_spin_orbit_eV": 0.0}, "ground_state": {"method": "r²SCAN", "program": "dft", "energy_above_hull_meV_per_atom": 36, "band_gap_eV": 0.0, "band_gap_with_spin_orbit_eV": 0.0, "magnetic_order": "none"}, "notes_on_the_results": {"notes": ["The valence and conduction bands overlap, by at least 0.55 eV.", "When HSE06 is made self-consistent with spin–orbit coupling, any gap is still under 0.05 eV."]}, "run_times": {"this_property": ["HSE06 single point with band energies (11 atoms, 105 k-points, bands at 13 k-points): 56 s on 16 vCPUs (AMD EPYC).", "HSE06+SOC single point with band energies (11 atoms, 105 k-points, bands at 5 k-points): 6.8 min on 32 vCPUs (AMD EPYC).", "Together these used 3.9 vCPU-hours."]}}